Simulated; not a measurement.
{"formula": "Na2Cd(PO4)F", "space_group": "Pnma", "property": "orbital make-up of the electronic states", "method": {"name": "r²SCAN, with Löwdin's projections of the states", "program": "our DFT code", "known_error": "In our tests on 61 crystals, our DFT code and VASP agreed within 0.05 eV on a centre and 1 point on a share nine times in ten, but another choice of orbitals often changes a share by 10 to 60% of itself, and typically moves a centre by 0.1 eV, or by 0.3 for an early metal's d and 0.7 for a metal's p."}, "notes": ["Our DFT code projects the states on free atoms' orbitals, made orthogonal by Löwdin's method, and our own script averages over energy, so counts and shares are approximate.", "A shell's centre is the mean energy of the middle 80% of its filled states, over all its element's atoms, and its marks are the means around their 10% and 90% points. Its count includes its share of the bonds, so a formally empty shell has one too.", "What a shell has below the lowest energy that is counted, as in the 2s bands of N, O and F, is left out, so its count can be short.", "In our tests against measurement (in arXiv:1505.05245 and arXiv:2007.11150), r²SCAN put the d states of Zn and Cd 1.6 to 3.2 eV too high.", "Energies are from the valence-band top, and states are counted down to −12 eV, or −17 for Cd 4d. A shell may have gaps between its marks, so its centre is a mean and needn't be a level. Weight in a distant band can pull a mark far out, and the centre too.", "The shares of the highest filled and the lowest empty state are means over any states that are degenerate with them. Those within 0.3 eV can differ, since a flatter band nearby can outweigh that state.", "The remaining notes are on the crystal's structure and ground state.", "The gap in r²SCAN is typically 20 to 30% too narrow, by our tests."], "caution": "Some of these results are doubtful; see the notes after them.", "structure": {"cell": {"a": 5.359, "b": 6.852, "c": 12.262}, "sites": [["Na", "8d", 0.2398, 0.009, 0.1744], ["Cd", "4c", 0.2716, 0.25, 0.4085], ["P", "4c", 0.2862, 0.25, 0.9228], ["O", "4c", 0.0769, 0.25, 0.5702], ["O", "4c", 0.1795, 0.25, 0.0394], ["O", "8d", 0.1986, 0.0682, 0.8593], ["F", "4c", 0.0042, 0.25, 0.265]], "relaxed_in": "r²SCAN", "starting_structure": "a calculated one from the Materials Cloud three-dimensional crystals database, as copied in the data set Massive Atomic Diversity"}, "values": {"filled_shells": {"Cd 4d": {"electrons_per_atom": 9.9, "centre_eV": -6.08, "lower_mark_eV": -6.8, "upper_mark_eV": -3.9}, "P 3p": {"electrons_per_atom": 1.1, "centre_eV": -4.63, "lower_mark_eV": -6.4, "upper_mark_eV": -2.7}, "O 2p": {"electrons_per_atom": 5.1, "centre_eV": -2.48, "lower_mark_eV": -6.0, "upper_mark_eV": -0.4}, "F 2p": {"electrons_per_atom": 5.8, "centre_eV": -2.51, "lower_mark_eV": -4.3, "upper_mark_eV": -1.6}}, "shares_within_0.3_eV_of_the_valence_band_top_percent": {"O 2p": 91, "Cd 4d": 5, "F 2p": 3, "the rest": 1}, "shares_within_0.3_eV_of_the_conduction_band_bottom_percent": {"O 2p": 6, "F 2p": 1, "the rest": 93}, "shares_of_the_highest_filled_state_percent": {"O 2p": 87, "Cd 4d": 7, "F 2p": 5, "the rest": 1}, "shares_of_the_lowest_empty_state_percent": {"O 2p": 4, "the rest": 96}}, "ground_state": {"method": "r²SCAN", "program": "our DFT code", "energy_above_hull_meV_per_atom": 0, "magnetic_order": "none"}, "notes_on_the_results": {"notes": ["The rest of the states lies in shells that aren't named, such as most elements' outer s, or in no orbital, as between the atoms. At the conduction-band bottom it is so large that the named shells are a poor description. Most metals' empty p shells aren't projected on, so their neighbours' counts and shares take in part of that weight."]}, "run_times": {"this_property": ["Our DFT code, r²SCAN single point with density of states (36 atoms, 60 k-points, 440-point k-mesh for the density of states): 61 s on 16 vCPUs (AMD EPYC)."]}}